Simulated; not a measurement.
{"material": "amorphous Si₂₂Se₆₈S₁₀", "family": "selector and phase-change alloys", "design": {"base": "Se", "second": "S", "second_percent": 10, "third": "Si", "third_percent": 22, "fourth": null, "fourth_percent": 0}, "nominal_atomic_percent": {"S": 10.0, "Se": 68.0, "Si": 22.0}, "method": "A learned potential (a NEP) cooled 6 melts of about 100 atoms (starting temperature 1200 K) at 0.7 K/ps, under 0.3 GPa, and another, PET-MAD, annealed them. r²SCAN+rVV10 then relaxed each glass's atoms and volume at 0 K. The melts were cooled under a load, which was chosen to bring six trial glasses near their measured densities. So fast a quench leaves more disorder than a real glass has, and the composition may really crystallise or unmix. VASP then calculated the cells in r²SCAN+rVV10 at one k-point, without spin. A cell counts as relaxed if no force is over 0.15 eV/Å. A learned potential proposes how the ions follow a strain or a field, and directions in which it slides are pinned. That can leave one cell's modulus a fifth too high. The moduli are Voigt's averages, an upper bound. Neighbours are counted within 0.4 Å of the sum of their covalent radii but not across four-membered rings, and their means are over the atoms. The mean bond length averages each kind of bond's median. The formation energy is from the elements' crystals and molecules, whose runs had their own cutoff and k-meshes, with no correction. The electrons' responses are plain r²SCAN's. The spectrum is of independent electrons on a finer mesh, with the empty bands raised by HSE06's shift. Tauc's line is fitted where α is 100,000 to 400,000 per cm. The index is at 1550 nm, from that spectrum alone. The index leaves out the defects' absorption, below the Tauc gap or under 0.25 eV in r²SCAN. A nearly gapless cell's index can be a fifth from the others'.", "check_against_measurements": {"summary": "Against measurements on chalcogenide films and glasses, this method's mean error, and its root-mean-square error in a change, were: density 3% low and 4% (32 cases, and 1 with no value); Young's modulus 14% low and 20% (32 cases); index 7% high and 11% (18 cases); dielectric constant κ 4% high and 24% (8 cases, and 2 with no value); Tauc gap 22% low and 29% (27 cases). Over amorphous materials of all sorts, they were 1% high and 2% for 50 bond lengths, and 1% high and 13% for 53 coordination numbers. Between like materials the Tauc gap did no better than predicting no change. There were too few cases to judge dielectric constant κ. No formation energy or thermal conductivity was compared.", "properties": {"density": {"bar": "met", "least_change_taken_as_resolved": "10%"}, "Young's modulus": {"bar": "missed, with an error in a change of 20%, against a bar of 13% and 44% for predicting no change", "least_change_taken_as_resolved": "22%"}, "refractive index": {"bar": "missed, with an error in a change of 11%, against a bar of 3.5% and 22% for predicting no change", "least_change_taken_as_resolved": "13%"}, "mean bond length": {"bar": "missed, with an error in a change of 2.7% among films, against a bar of 2% and 22% for predicting no change", "least_change_taken_as_resolved": "4%"}, "mean coordination number": {"bar": "missed, with an error in a change of 13% (15% among films), against a bar of 10% and 69% for predicting no change", "least_change_taken_as_resolved": "17%"}}, "failed": {"Tauc gap, between like materials": "an error in a change of 29%, against a bar of 9% and 24% for predicting no change"}}, "remarks": ["Tauc's line is fitted to the cells' mean r²SCAN spectrum of independent electrons, raised by that much, where α is 100,000 to 400,000 cm⁻¹."], "density_g_per_cm3": {"mean": 3.407, "standard_error": 0.012, "cells": 6}, "youngs_modulus_gpa": {"mean": 11.49, "standard_error": 0.57, "cells": 4}, "refractive_index": {"mean": 2.193, "standard_error": 0.008, "cells": 4}, "static_dielectric_constant": {"mean": 6.013, "standard_error": 0.083, "cells": 4}, "tauc_gap_ev": {"mean": 1.882, "standard_error": 0.045, "cells": 4}, "mean_coordination": {"mean": 2.44, "standard_error": 0.0, "cells": 6}, "mean_bond_length_angstrom": {"mean": 2.284, "standard_error": 0.0, "cells": 6}, "formation_energy_ev_per_atom": {"mean": -0.276, "standard_error": 0.002, "cells": 6}, "reuss_lower_bound_on_youngs_modulus_gpa": 10.023, "neighbours": {"S": {"Se": {"number": 0.267, "median_distance_angstrom": 2.22}, "Si": {"number": 1.733, "median_distance_angstrom": 2.138}}, "Se": {"S": {"number": 0.039, "median_distance_angstrom": 2.22}, "Se": {"number": 0.922, "median_distance_angstrom": 2.362}, "Si": {"number": 1.039, "median_distance_angstrom": 2.288}}, "Si": {"S": {"number": 0.788, "median_distance_angstrom": 2.138}, "Se": {"number": 3.212, "median_distance_angstrom": 2.288}}}, "spectrum": {"note": "Near and below the gap it includes the defect states that so fast a quench leaves.", "photon_energy_ev": [0.9, 1.4, 1.9, 2.4, 2.9, 3.4, 3.9, 4.4, 4.9], "epsilon_2": [0.0, 0.0, 0.01, 0.493, 1.598, 2.585, 3.353, 4.151, 4.362]}, "notes_on_the_results": {"remarks": ["Cell 1 gave no elastic constants. They came out unstable, which this method's noise can cause.", "Cell 3 gave no elastic constants. They came out unstable, which this method's noise can cause.", "HSE06's highest filled and lowest empty levels at Γ, which may be a defect's, lie 2.20, 1.89, 2.13, 2.22 eV apart in the cells. It puts the six levels on each side of the gap 0.69 eV further apart, on average, than r²SCAN does.", "The cells' own indices are 2.184, 2.197, 2.177, 2.213, and those cells' mean density is 3.403 g/cm³."]}, "run_times": ["melt and quench on a learned NEP in LAMMPS, and an anneal on PET-MAD-S 1.6, 6 runs (100 atoms): 788 to 1,282 s each on 4 vCPUs (AMD EPYC, Intel Xeon).", "r²SCAN+rVV10 relaxation in VASP, 6 runs (100 atoms): 530 to 3,357 s each on 16 vCPUs (AMD EPYC).", "r²SCAN response to a field in VASP, 4 runs (100 atoms): 2,093 to 3,296 s each on 16 vCPUs (AMD EPYC).", "r²SCAN+rVV10 force constants in VASP, 4 runs (100 atoms): 604 to 862 s each on 16 vCPUs (AMD EPYC).", "r²SCAN+rVV10 elastic constants in VASP, with no result, 2 runs: 1,270 to 1,525 s each on 16 vCPUs (AMD EPYC).", "HSE06 levels in VASP, 4 runs (100 atoms): 195 to 297 s each on 16 vCPUs (AMD EPYC).", "r²SCAN optical spectrum in VASP, 4 runs (100 atoms): 549 to 1,183 s each on 16 vCPUs (AMD EPYC, Intel Xeon).", "r²SCAN+rVV10 elastic constants in VASP, 4 runs (100 atoms): 845 to 1,813 s each on 16 vCPUs (AMD EPYC, Intel Xeon)."]}